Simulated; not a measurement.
{"formula": "Sr2(VO)3(SeO3)5", "space_group": "Pnma", "property": "a calculation that gave no result", "of": "relaxed structure and ground state", "method": {"name": "vdW-DF-cx", "program": "VASP 6.6.1", "in_general": "The crystal is relaxed with density functional theory in VASP, a plane-wave PAW code, using vdW-DF-cx, a nonlocal van der Waals functional, with spin. DFT starts from a learned potential's guess (PET-MAD or PET-OMat) where that lies near the starting structure, and from the starting structure too where the guess goes far. A few collinear magnetic orders are tried wherever a moment survives, and the relaxation keeps the starting symmetry unless such an order lowers it. All this is at 0 K, for perfectly ordered crystals, without zero-point energy, spin–orbit coupling or a Hubbard U. VASP gives the energies, forces and stresses, and our own optimiser moves the atoms and the cell, with the stress corrected for the finite cutoff."}, "notes": ["Its times may leave out other runs that it had begun."], "structure": {"relaxed_in": null, "starting_structure": "a measured one from the Crystallography Open Database", "before_relaxation": {"space_group": "Pnma", "cell": {"a": 16.921, "b": 10.644, "c": 9.059}, "sites": [["Sr", "4c", 0.191, 0.25, 0.1143], ["Sr", "4c", 0.2824, 0.25, 0.6449], ["V", "4c", 0.4794, 0.25, 0.5207], ["V", "8d", 0.1593, 0.5076, 0.4694], ["Se", "4c", 0.0628, 0.25, 0.6036], ["Se", "8d", 0.0471, 0.0187, 0.1825], ["Se", "8d", 0.1854, 0.5195, 0.8214], ["O", "4c", 0.044, 0.25, 0.7813], ["O", "4c", 0.4323, 0.25, 0.368], ["O", "8d", 0.0604, 0.1154, 0.0331], ["O", "8d", 0.0889, 0.6065, 0.4646], ["O", "8d", 0.0898, 0.6157, 0.1191], ["O", "8d", 0.1215, 0.0827, 0.2831], ["O", "8d", 0.1302, 0.1305, 0.6005], ["O", "8d", 0.2172, 0.5653, 0.6505], ["O", "8d", 0.2394, 0.6199, 0.9219], ["O", "8d", 0.2482, 0.1059, 0.8604]]}}, "notes_on_the_results": {"notes": ["It was stopped before it finished."]}, "run_times": {"this_calculation": ["The learned potential PET-OMat, first guess at the structure, which DFT may not use (112 atoms): 34 s on 4 vCPUs (AMD EPYC).", "VASP, vdW-DF-cx single point (112 atoms, 4 k-points, spin-polarised, light settings): 37 min on 32 vCPUs (AMD EPYC).", "The learned potential PET-OMat, finite-difference Hessian to precondition DFT's relaxation (112 atoms): 57 s on 4 vCPUs (AMD EPYC).", "VASP, vdW-DF-cx relaxation, unfinished (112 atoms, 8 k-points, spin-polarised): 10 h on 32 vCPUs (AMD EPYC).", "Together these used 340 vCPU-hours."]}}